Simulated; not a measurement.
{"formula": "La6Zn5Si", "space_group": "Cmmm", "property": "optical response and colour of a metal", "method": {"name": "r²SCAN", "program": "dft", "known_error": "In our tests on 21 metals, its reflectance near 633 nm missed the measured one by 4 percentage points in the median, but by 19 to 28 in copper, TiN and AuAl₂, and in an earlier test by 38 in VN."}, "notes": ["The spectrum is that of independent particles, without local fields or spin–orbit coupling. The free electrons' damping isn't calculated, but taken as 0.1 eV. The transitions between bands are smeared by 0.1 eV, and their lifetimes, which would smooth peaks and dips, are left out.", "A reflectance is a flat surface's at normal incidence, and the colour is that of its mirror reflection in daylight. They and ε are means over polarisations. The film is free-standing and has that mean ε, and the sunlight is AM1.5G. The sphere is far smaller than the wavelength, and a value for a range is a mean over photon energy.", "r²SCAN misplaces the f levels of La, so the transitions from or to them are unreliable.", "The lowest plasmon is taken as the first energy at which ε₁ rises through zero with an ε₂ under 2, or under 5 if that zero is sharp. The strongest peak of energy loss can lie far higher. Over 8 eV ε₁ often grazes zero, so the plasmon can be many eV wide, and another zero could have counted. Its energy hasn't been tested against measurement."], "values": {"unscreened_plasma_energy_of_free_electrons_eV": 2.64, "least_unscreened_plasma_energy_over_polarisations_eV": 2.32, "polarisation_of_plasmon_and_onset": "along c", "lowest_plasmon_eV": 12.05, "interband_onset_eV": null, "reflectance_percent": {"450 nm": 57, "550 nm": 60, "633 nm": 61, "650 nm": 61}, "permittivity_at_633_nm": {"ε1": -6.3, "ε2": 22}, "interband_ε2": {"0.5 eV": 67, "0.75 eV": 35, "1 eV": 39, "1.25 eV": 38, "1.5 eV": 30, "2 eV": 21, "3 eV": 11, "5 eV": 5.4}, "plasmonic_quality_−ε1/ε2_at_633_nm": 0.29, "colour_CIELAB": {"L*": 82, "a*": -1, "b*": 3, "C*": 4}, "sunlight_absorbed_by_an_opaque_piece_percent": 39, "daylight_through_a_10_nm_film_percent": 23, "width_of_hyperbolic_range_eV": 0.0, "absorption_of_a_small_sphere_in_water_um2_per_um3": {"400 to 700 nm": 18, "700 to 1350 nm": 4.4}, "mean_interband_ε2_from_800_to_2500_nm": 39}, "structure": {"cell": {"a": 5.283, "b": 15.947, "c": 7.498}, "sites": [["La", "4k", 0, 0, 0.2631], ["La", "8n", 0, 0.3379, 0.2522], ["Zn", "2b", 0.5, 0, 0], ["Zn", "4i", 0, 0.1683, 0], ["Zn", "4j", 0, 0.1786, 0.5], ["Si", "2c", 0.5, 0, 0.5]], "relaxed_in": "r²SCAN", "starting_structure": "a calculated one from the Alexandria database"}, "ground_state": {"method": "r²SCAN", "program": "dft", "energy_above_hull_meV_per_atom": 30, "magnetic_order": "none"}, "notes_on_the_results": {"notes": ["The free electrons' plasma energy is 2.64 eV (2.7 along a, 2.3 along b and 2.9 along c). The plasmon is given for light polarised along c, where the crystal conducts best. That polarisation's ε₁ first rises through zero at 0.67 eV, but with an ε₂ of 38 that is too damped to count as a plasmon. The lowest zero that is sharp, or has little loss, is the plasmon at 12.05 eV.", "Up to 8 eV, the mean ε₂ of the transitions between bands has a local peak of 7.0 at 5.5 eV. For light polarised along c, the ε₂ of the transitions between bands is already over 1 at 0.3 eV, the lowest energy that is looked at, so no onset is given. A clear window, in which it stays under 1 just above the plasmon, is looked for only where the plasmon lies under 5 eV.", "The absorption of a small sphere of it in water has no strong, clear peak between 0.5 and 5 eV, but rises to 86 μm² per μm³ by 5 eV. The sphere's plasmon needs ε₁ near −3.5 and a small ε₂.", "From 0.67 eV to 0.82 eV, ε₁ is negative for one polarisation and positive for another, and that is the widest of several such stretches. But to count as hyperbolic it has to be larger in size than ε₂ in both, and no such range is 0.05 eV wide. Within that stretch it comes nearest at 0.76 eV, where ε is −2.4 + 36i along a, −7.5 + 35i along b and 7.3 + 39i along c."]}, "run_times": {"this_property": ["r²SCAN single point with independent-particle optics (12 atoms, 192 k-points, 96-point k-mesh for the optics, 226 bands, k·p interpolation between the k-points): 4.4 min on 4 vCPUs (AMD EPYC)."]}}